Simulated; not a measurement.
{"formula": "YBiO2S", "space_group": "P3m1", "property": "piezoelectric response", "method": {"name": "r²SCAN, from the Berry phases and stresses of strained cells, the Born charges and the vibrations at Γ, at 0 K", "program": "dft", "known_error": "In our tests of r²SCAN on three crystals like wurtzite, d₃₃ was 2 to 20% from the measured one, and a soft crystal's coefficients, or those whose electrons' and atoms' parts largely cancel, can be much further off."}, "notes": ["The coefficients are the independent ones of one domain, in Voigt's notation, with x along a and y in the plane of a and b. e is for a held strain, and d for a free crystal. Both change sign in the inverted crystal.", "The values leave out spin–orbit coupling.", "The remaining notes are on the crystal's structure and ground state.", "Without spin–orbit coupling, the gap in r²SCAN of a compound of Pb, Bi or Po can be far wider than the real one, as it is in PbTe and Bi₂Te₃.", "With spin–orbit coupling a gap in r²SCAN is usually too narrow, so it needn't be nearer the real one than the gap without."], "values": {"largest_longitudinal_e_C_per_m2": 1.27, "largest_longitudinal_d_pC_per_N": 9.2, "largest_shear_d_pC_per_N": 16.6, "size_of_hydrostatic_d_pC_per_N": 5.2, "largest_longitudinal_g_mV_m_per_N": 35.1, "largest_thickness_coupling_k2_percent": 3.3, "largest_shear_thickness_coupling_k2_percent": 6.1, "largest_clamped_film_e31f_C_per_m2": 1.05, "largest_harvesting_figure_GPa": 4.3, "e_C_per_m2": {"e15": -1.0, "e22": 0.29, "e31": -0.85, "e33": -0.02}, "d_pC_per_N": {"d15": -15.2, "d22": 3.4, "d31": -4.5, "d33": 3.7}, "elastic_constants_GPa": {"C11": 174, "C12": 82.8, "C13": 81.4, "C33": 190, "C44": 66.9, "C14": -1.6}}, "structure": {"cell": {"a": 3.868, "c": 6.74}, "sites": [["Y", "1a", 0, 0, 0], ["Bi", "1b", "1/3", "2/3", 0.4373], ["O", "1a", 0, 0, 0.3376], ["O", "1b", "1/3", "2/3", 0.0901], ["S", "1c", "2/3", "1/3", 0.733]], "relaxed_in": "r²SCAN", "starting_structure": "a calculated one from the Open Quantum Materials Database"}, "ground_state": {"method": "r²SCAN", "program": "dft", "energy_above_hull_meV_per_atom": 61, "magnetic_order": "none"}, "notes_on_the_results": {"notes": ["The longitudinal e is largest in size along (x, y, z) = (0.00, −0.84, 0.54), at −1.27 C/m². Of that, −0.19 comes from the electrons with the atoms held, and −1.08 from the atoms' shifts, to which the vibration at 94 cm⁻¹ (46% Y, 40% Bi and 10% S, by kinetic energy) gives −0.57.", "A plate's most nearly longitudinal thickness vibration has a coupling k² of up to 3.3%, with the plate's normal along (x, y, z) = (0.00, −0.87, 0.48). Along it, the static permittivity with the cell held is 27.8, and the stiffness against stretching is 188 GPa. A shear thickness vibration's k² is up to 6.1%, with the normal along (x, y, z) = (0.00, 1.00, 0.05). Its motion is along (x, y, z) = (0.00, −0.08, 1.00), with an e of 1.01 C/m² in size and a stiffness at zero field of 66.4 GPa. The static permittivity along that normal is 27.0.", "In a film that its substrate holds in the plane, the transverse coefficient e₃₁,f, which is the charge on its faces for a stretch in the plane, is up to 1.05 C/m² in size, with the film's normal along (x, y, z) = (0.55, 0.67, 0.51). With that normal, e₃₁,f is +1.05 C/m² for a stretch along (x, y, z) = (−0.18, −0.50, 0.85), against +0.16 for one across that. Of the +1.05, +0.13 comes from the electrons with the atoms held, and +0.92 from the atoms' shifts, to which the vibration at 94 cm⁻¹ (46% Y, 40% Bi and 10% S, by kinetic energy) gives +0.62. The harvesting figure e₃₁,f²/ε is up to 4.3 GPa, with the normal along (x, y, z) = (0.55, 0.67, 0.50), where the film's relative permittivity is 28.8.", "In size, the largest longitudinal d is 9.2 pC/N, along (x, y, z) = (0.00, −0.88, 0.47). The largest voltage coefficient g of a plate with electrodes on its faces, which is d over the free crystal's permittivity, both along its normal, is 35.1 mV m/N, along (x, y, z) = (0.00, −0.89, 0.46). The largest shear coefficient of any cut is 16.6 pC/N in size, with the field along a, and the shear in a plane that contains the field. The hydrostatic coefficient, which is the polarisation that an equal pressure on all sides gives, is 5.2 pC/N in size. For a field along the polar axis, in whichever sense gives the larger result, the least of the three principal strain coefficients is −3.7 pC/N."]}, "run_times": {"this_property": ["r²SCAN DFPT Γ-point phonons, permittivity and Born charges with their ground state (5 atoms, 144 k-points, further k-points of its own for the field's response): 23 s on 4 vCPUs (Intel Xeon).", "r²SCAN single point with Berry-phase polarisation, 5 runs (5 atoms, 196 k-points): 7 s each on 4 vCPUs (Intel Xeon), summing to 35 s.", "Together these used 3.9 vCPU-minutes."]}}